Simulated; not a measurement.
{"formula": "Na2S5", "space_group": "Pnma", "property": "Seebeck coefficient against doping and temperature", "of": {"carriers": "electrons"}, "method": {"name": "Boltzmann equation at a constant relaxation time, on HSE06's bands with spin–orbit coupling, as our own script fitted them to its levels and r²SCAN's", "program": "The DFT code and BoltzTraP2 26.3.1", "known_error": "In our only tests with gaps over 1 eV in r²SCAN, on three oxides and TiCoSb, whose gaps reach 2.2 eV, it fell short of all 14 measured coefficients, typically by a third. Our checks add no k-points between the lines that a note describes, so a value can occasionally be off by several times what they show, above all where many bands cross near an edge, as in a supercell."}, "notes": ["Each mass is that of one parabolic band with as many electrons and the same conductivity or Seebeck coefficient.", "The values without an axis are for grains of all orientations side by side.", "While one sign of carrier conducts, the coefficient depends on how the relaxation time changes with energy, and not on its length. The second set of values has scattering in proportion to the density of states, which in doped crystals missed measurements by more, nearly always falling short, and sometimes had the wrong sign.", "The highest power factor is sought among the dopings of 10¹⁷ to 10²¹ per cm³ that give the coefficient the carriers' own sign, and leave the Fermi level within 0.5 eV of the gap.", "Doping only moves the Fermi level in the static crystal's bands, which is crude at 10²¹ per cm³. Phonon drag and polarons are left out, and whether the crystal can be so doped or so heated isn't calculated.", "The remaining notes are on the crystal's structure and ground state.", "The gap in r²SCAN is typically 20 to 30% too narrow, by our tests."], "values": {"net_doping_per_cm3": [1e+18, 1e+19, 1e+20, 1e+21], "seebeck_coefficient_microvolt_per_K": {"300 K": [-654, -456, -262, -96], "600 K": [-732, -534, -336, -145], "900 K": [-766, -567, -369, -172]}, "seebeck_coefficient_with_scattering_by_density_of_states_microvolt_per_K": {"300 K": [-596, -398, -207, -64], "600 K": [-690, -492, -296, -119], "900 K": [-737, -538, -341, -151]}, "seebeck_coefficient_by_axis_microvolt_per_K": {"a": {"300 K": [-701, -503, -305, -113], "600 K": [-760, -562, -363, -164], "900 K": [-788, -589, -391, -190]}, "b": {"300 K": [-637, -439, -246, -82], "600 K": [-713, -514, -317, -125], "900 K": [-745, -546, -348, -150]}, "c": {"300 K": [-653, -455, -262, -100], "600 K": [-735, -537, -340, -149], "900 K": [-770, -572, -374, -176]}}, "conductivity_over_relaxation_time_1e18_per_ohm_m_s": {"300 K": [0.017, 0.17, 1.7, 15], "600 K": [0.015, 0.15, 1.4, 13], "900 K": [0.012, 0.12, 1.2, 11]}, "conductivity_over_relaxation_time_by_axis_1e18_per_ohm_m_s": {"a": {"300 K": [0.0087, 0.088, 0.92, 11], "600 K": [0.0099, 0.099, 1.0, 10], "900 K": [0.0094, 0.094, 0.94, 9.1]}, "b": {"300 K": [0.023, 0.23, 2.3, 17], "600 K": [0.017, 0.17, 1.7, 14], "900 K": [0.013, 0.13, 1.3, 11]}, "c": {"300 K": [0.02, 0.2, 1.9, 17], "600 K": [0.017, 0.17, 1.7, 15], "900 K": [0.014, 0.14, 1.4, 13]}}, "fermi_level_above_the_conduction_band_bottom_eV": {"300 K": [-0.13, -0.07, -0.01, 0.09], "600 K": [-0.32, -0.2, -0.08, 0.06], "900 K": [-0.53, -0.35, -0.17, 0.03]}, "conductivity_mass_in_electron_masses": {"300 K": [1.6, 1.6, 1.7, 1.9], "600 K": [1.9, 1.9, 2.0, 2.2], "900 K": [2.3, 2.3, 2.3, 2.5]}, "seebeck_mass_in_electron_masses": {"300 K": [3.5, 3.5, 3.5, 3.4], "600 K": [3.2, 3.2, 3.2, 2.9], "900 K": [2.7, 2.7, 2.7, 2.5]}, "highest_power_factor_over_relaxation_time_1e10_W_per_m_K2_s": {"300 K": 16, "600 K": 28, "900 K": 33}, "doping_at_that_power_factor_per_cm3": {"300 K": 4e+20, "600 K": 7e+20, "900 K": 8e+20}, "seebeck_coefficient_at_that_power_factor_microvolt_per_K": {"300 K": -149, "600 K": -176, "900 K": -188}, "gap_of_these_bands_eV": 2.8}, "structure": {"cell": {"a": 7.689, "b": 14.558, "c": 5.806}, "sites": [["Na", "4a", 0, 0, 0], ["Na", "4c", 0.0542, 0.25, 0.2085], ["S", "4c", 0.3591, 0.25, 0.7252], ["S", "8d", 0.0424, 0.6342, 0.3877], ["S", "8d", 0.2031, 0.6027, 0.6617]], "relaxed_in": "r²SCAN", "starting_structure": "a measured one from the Crystallography Open Database"}, "ground_state": {"method": "r²SCAN", "program": "dft", "energy_above_hull_meV_per_atom": 0, "magnetic_order": "none"}, "notes_on_the_results": {"notes": ["The bands are r²SCAN's, corrected by a fit to HSE06's own levels at 35 k-points. Near the edges the fit misses a point that is left out of it by about 6 meV, on average.", "The bands have a gap of 2.80 eV, against a gap of 2.00 eV in r²SCAN with spin–orbit coupling.", "The sums count the calculated bands' states within 1.2 eV of the band edges, with BoltzTraP2's limit on the Fermi function's argument (fd._FD_XMAX) set to 60. For the second set, our script finds the mean squared velocity at each energy in bins of 0.005 meV, on up to eight randomly shifted k-meshes.", "BoltzTraP2 interpolated the bands from 594 k-points that symmetry leaves distinct, and misses further points near the edges by about 1 meV. The crystal's lattice planes lie up to 14.6 Å apart, so each k-point near a band edge was put on a line of 16 across the zone, at right angles to those planes. As a check, the sums were repeated with lines of half as many, and with a Fourier series that is smoother from one line to the next, each time with other random shifts. That changes the given tables of Seebeck coefficients and conductivities by 4% or less, with a coefficient's size taken as at least 86 μV/K and at most 500."]}, "run_times": {"this_property": ["r²SCAN+SOC single point with band energies, 7 runs (28 atoms, 18 k-points): from 19 s (bands at 5 k-points) to 89 s (bands at 44 k-points) on 16 vCPUs (Intel Xeon), summing to 6.5 min.", "Gaussian-process model of a hybrid's correction to the bands, 3 runs: 2 s each on 4 vCPUs (AMD EPYC), summing to 6 s.", "HSE06+SOC single point with band energies, 4 runs (28 atoms, 8 k-points, light settings): from 1.7 min (bands at 6 k-points) to 3.6 min (bands at 9 k-points) on 32 vCPUs (Intel Xeon), summing to 10 min.", "r²SCAN+SOC single point with band energies, 7 runs (28 atoms, 18 k-points): from 65 s (bands at 68 k-points) to 6.9 min (bands at 67 k-points) on 16 vCPUs (Intel Xeon), summing to 24 min.", "BoltzTraP2, band interpolation and Boltzmann transport, 3 runs (28 atoms, 18 bands): from 22 s (317 irreducible k-points) to 30 s (594 irreducible k-points) on 4 vCPUs (AMD EPYC), summing to 77 s.", "Together these used 14 vCPU-hours."]}}